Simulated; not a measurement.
{"material": "amorphous Si₈₁La₁₉ oxide", "nominal_atomic_percent": {"La": 6.54, "O": 65.58, "Si": 27.88}, "how_its_cells_were_made": "The learned potential PET-MAD-S 1.6 cooled 6 melts of about 99 atoms (starting temperature 3800 to 4400 K) at 84 to 97 K/ps, with its pressure corrected to DFT's, to 45% of their starting temperature, and then to 300 K in a few ps. VASP, in r²SCAN+rVV10 without spin, then relaxed each glass's atoms and volume at 0 K. Springs kept the hot anions from pairing. So fast a quench leaves more disorder than a real glass has, and the composition may really crystallise or unmix.", "cell": "Number 6 of 6. One cell's values scatter about the glass's.", "atoms_in_the_cell": {"La": 6, "O": 63, "Si": 27}, "structure": {"method": "A learned potential's quench, last relaxed in r²SCAN+rVV10 by our DFT code.", "cubic_cell_side_angstrom": 11.247, "positions_angstrom": {"La": [[10.54, 3.14, 5.5], [6.08, 7.54, 4.72], [2.88, 1.26, 5.41], [8.05, 5.66, 7.4], [3.8, 4.62, 3.96], [6.64, 1.62, 9.51]], "O": [[3.23, 6.1, 10.52], [2.01, 11.07, 0.01], [7.59, 0.14, 4.65], [7.89, 10.64, 7.26], [4.43, 8.05, 9.15], [5.53, 5.74, 9.22], [6.06, 5.23, 3.74], [1.79, 3.15, 6.34], [2.92, 9.14, 1.69], [7.91, 7.41, 10.94], [2.44, 6.5, 1.81], [8.35, 9.97, 10.68], [11.23, 9.55, 11.12], [8.78, 2.17, 9.71], [8.31, 10.85, 2.06], [2.66, 5.55, 5.69], [3.95, 4.46, 1.28], [1.82, 8.85, 6.42], [1.66, 7.98, 3.8], [4.2, 7.48, 3.44], [8.58, 4.78, 2.9], [5.93, 8.98, 6.44], [4.98, 3.17, 5.52], [10.85, 0.84, 10.8], [5.67, 5.97, 6.63], [6.19, 3.74, 7.82], [0.36, 10.13, 8.4], [10.75, 8.54, 5.28], [0.38, 11.22, 2.0], [7.47, 8.43, 8.59], [0.03, 2.92, 9.14], [7.76, 3.89, 5.83], [10.77, 5.33, 9.99], [5.26, 2.96, 10.71], [4.25, 10.04, 10.81], [3.08, 10.11, 8.31], [9.9, 8.21, 9.35], [4.59, 0.52, 4.14], [3.65, 4.43, 7.86], [6.63, 0.5, 0.21], [1.38, 8.14, 9.13], [0.63, 1.57, 4.25], [8.35, 8.99, 4.03], [5.36, 7.1, 0.24], [3.11, 2.4, 3.38], [6.59, 4.49, 1.19], [8.5, 7.06, 5.65], [11.0, 4.63, 3.84], [1.46, 4.53, 0.38], [9.38, 1.34, 6.23], [5.37, 2.47, 2.19], [7.16, 6.86, 2.18], [10.04, 10.93, 3.97], [6.58, 9.19, 1.18], [10.54, 5.68, 1.36], [6.73, 1.56, 6.69], [9.91, 7.03, 3.37], [10.39, 3.26, 0.32], [3.9, 0.39, 1.64], [5.69, 10.38, 8.68], [1.29, 10.42, 4.45], [1.24, 5.12, 8.0], [10.03, 4.58, 7.51]], "Si": [[7.44, 10.52, 0.72], [4.63, 6.75, 10.1], [9.42, 7.88, 4.62], [6.41, 3.12, 6.24], [4.33, 9.65, 9.26], [10.27, 2.26, 10.27], [2.77, 5.4, 0.65], [8.53, 10.57, 3.63], [6.76, 7.63, 0.83], [11.16, 4.48, 8.65], [0.04, 9.0, 9.59], [4.3, 1.4, 2.83], [6.73, 9.58, 7.65], [5.12, 5.02, 7.81], [0.26, 0.18, 3.6], [2.85, 7.83, 2.67], [7.09, 5.24, 2.53], [0.45, 11.03, 0.39], [7.98, 0.62, 6.17], [1.06, 8.88, 4.97], [10.07, 5.48, 2.9], [8.42, 8.55, 9.91], [11.09, 4.7, 0.23], [2.31, 4.59, 6.91], [1.72, 9.28, 7.97], [3.28, 10.45, 0.79], [5.3, 3.51, 0.93]]}}, "density": {"method": "The volume that VASP's r²SCAN+rVV10 gave after the learned potential's quench.", "known_error": "It was 4% from the measured density (root mean square) in 45 oxide glasses and dense films.", "g_per_cm3": 3.03}, "thermal_conductivity": {"method": "Calculated by the harmonic theory of Allen and Feldman, in r²SCAN+rVV10 without spin, by our plane-wave PAW DFT code. That relaxed the cell's atoms again at its volume, to 0.003 eV/Å, and found its force constants by perturbation theory, at 500 eV and Γ. They were interpolated to 4×4×4 wavevectors, with the long-ranged forces of the Born charges. A mode's diffusivity sums its couplings to the others by the heat flux, and we gave that sum's delta function a Gaussian's standard deviation of 1.5 meV, which is four spacings of the lower half of the modes. The modes have Bose–Einstein statistics, and the structure is frozen at every temperature. Anharmonicity, the long free paths of sound waves, any electrons' heat and a film's interfaces are left out.", "known_error": "It usually reads low, and it failed its check on films. For about 55 bulk oxide glasses at room temperature, it gave a median 0.8 of the measured value, and 0.65 to 1.1 for eight in ten. About a quarter of those were measured as diffusivities, which we multiplied by our own heat capacities. For 19 oxide and nitride films the median was 0.8 too, but that range was 0.5 to 1.6, and it predicted the changes between one laboratory's films no better than assuming none. In–Zn and In–Ga–Zn oxides read 0.45 to 0.75, and no oxide of Hf or Zr could be checked. Other temperatures are nearly unchecked, and the cold values can be much lower still, as Si₃N₄'s was at 100 K.", "at_300_k_w_per_m_k": 0.723, "along_x_y_and_z_at_300_k_w_per_m_k": [0.72, 0.641, 0.808], "by_temperature_w_per_m_k": {"100 K": 0.369, "150 K": 0.504, "200 K": 0.599, "250 K": 0.67, "300 K": 0.723, "400 K": 0.798, "500 K": 0.846, "600 K": 0.878}}, "dielectric_response": {"method": "Perturbation theory in r²SCAN+rVV10 by our DFT code, on a shifted 2×2×2 mesh, with the ions' part from the harmonic modes at Γ. One soft mode can dominate that part in a cell.", "known_error": "These weren't themselves checked against measurements. In 356 oxide cells both constants were a median 2% above those of a method in VASP, whose static constant erred by about 25% against measured oxides. That one was 1.6 to 1.8 times too high for five of nine films with much La or Zr, and only 0.4 to 0.6 of the four highest measured constants, those of Nb₂O₅, SrTa₂O₆, LaLuO₃ and a bismuth borate.", "electronic_dielectric_constant": 2.49, "static_dielectric_constant": 6.7, "mean_born_charges_e": {"La": 3.71, "O": -1.74, "Si": 3.24}}, "run_times": ["r²SCAN+rVV10 relaxation, perturbation theory with a field and Allen–Feldman sums in our DFT code (96 atoms): 426 s on 16 vCPUs (AMD EPYC)."]}